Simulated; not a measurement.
{"film": "amorphous In–Ga–Zn oxide (In:Ga:Zn = 2:1:3)", "defect": "one added H", "method": "Plane-wave PAW DFT in VASP 6.6.1, with the potentials In_d, Ga_d_GW, Zn, O and H, at 450 eV, in a periodic amorphous cell of about 72 metal atoms, made self-consistent at the one k-point (¼, ¼, ¼). Each run begins with a rough one in PBEsol, which in a charged cell gives a BRMIX warning, as it starts from neutral atoms. Every run is a single point at a structure that r²SCAN relaxed in our DFT code, in a cell that a learned potential had quenched. A defect's structure is a minimum from a search about one site. It needn't be the lowest there, nor its charge the stable one. The cell has one defect for about 100 O, and a uniform background cancels any charge. Its O are matched to the perfect film's by the least movement, which also names any vacant site, and a distance from the defect is from the nearest of that site and its H. r²SCAN and LAK are meta-GGAs, and HSE06 is a screened hybrid. A shift is a core electron's binding energy, as XPS sees it, less its element's mean in the perfect cell. An initial-state shift has no hole, and is that of the depth of r²SCAN's 1s level, for the metals too. A shift with the hole comes from the cost in total energy of taking an electron from one atom's O 1s, In 3d, Ga 2p or Zn 2p shell and out of the cell, while the valence electrons relax, without spin, and the atoms and the other core electrons are held. That cost less the 1s level's depth is set against its mean over eight O, or two atoms of that metal, drawn at random from the perfect cell, and the difference is added to the initial-state shift. A defect's cell is aligned with the perfect one on the levels of the half of the atoms that lie furthest from the defect. The atoms described are any hydroxyl's O, the nearest metal to any H on metal and, where electrons are trapped, the nearby metal or pair of metals whose spheres gain most s electrons in r²SCAN. Beside an H, those must also match the metals that hold the electrons in our DFT code. If that leaves no O or no metal, the most changed one is added, which is that within 4 Å whose 1s level the defect moves most, up or down. In, Ga and Zn count as bonded to O within 2.65, 2.35 and 2.5 Å, and to H within 2.45, 2.2 and 2.25, and H to O within 1.3.", "film's_making": "The film is modelled by 7 cubic, periodic and stoichiometric cells of 162 atoms, with no surface and no hydrogen of their own. A learned potential cooled each from a melt, at 10 K/ps from 1,900 to 700 K, at no pressure. 3 more of this film's cells were dropped for beginning to crystallise. r²SCAN relaxed the cells to zero pressure, though a cube keeps a shear stress of about 1 GPa, and aged them: it put a vacancy (neutral, and +2) or a proton at each O, or a hydride beside each metal atom, relaxed, undid that and relaxed again, and kept any form that was over 0.04 eV lower with no O–O or metal–metal bond. A wider search can still find lower ones. A sputtered or ALD film isn't made so, and its structure may differ.", "known_errors": "An initial-state shift can have the wrong sign beside a defect: in our first 450 or so defects, r²SCAN's hole added 0.4 to 1.0 eV at a hydroxyl, and took 0.3 to 1.0 eV from a metal with trapped electrons, 0.2 ± 0.1 from a hydride's metal and 0.1 ± 0.2 from an O beside a vacancy. Beside a charged defect that was alone, with no free carriers, the shifts would be roughly 0.2 eV higher for each positive charge and lower for each negative one, which can be 100% of them, and that isn't added. The few drawn atoms leave the zero of the shifts with a hole unsure by about 0.04 eV, or 8% of a shift of 0.5 eV. In five defects' cells, a cutoff of 600 eV or four k-points moved r²SCAN's shifts by at most 0.01 eV, or 2% of their mean size. Between gases, such shifts were within about 5% of those of PySCF with all electrons, though each metal had only two or three gases. No larger cell was tried, and no second code has repeated a film.", "lab_check": "Against hydroxyls' measured O 1s shifts in eight crystalline hydroxides and oxyhydroxides, r²SCAN's were 14% (0.16 eV) off on average, mostly too small, which passes our bar of 25%. LAK's and HSE06's were 12% off. In amorphous InGaZnO₄, ZnGa₂O₄ and ZnAl₂O₄, seven separations of O 1s from a metal's line, less the same in that metal's own oxide, were 92% (0.23 eV) off in r²SCAN, which misses that bar, though the sources themselves scatter by 0.1 to 0.3 eV. The shifts of metal–metal bonds in GaSe and InSe had the right sign and were 33% too small, but are too few for a test. No shift at a vacancy or a hydride was checked.", "series": "XPS shifts: added H atoms in amorphous In–Ga–Zn oxide (In:Ga:Zn = 2:1:3)", "cell": {"name": "cell 5, site 88", "atoms_with_no_defect": "In24 Ga12 Zn36 O90", "side_Å": 12.71, "film's_density_g/cm³": 6.06}, "charge": "−1", "hydrogen_is": "H on metal", "atoms_within_4_Å_of_the_defect_or_described_below,_by_their_numbers_in_this_cell,_xyz_in_Å": "H 162: 0.00 0.00 0.00; Zn 62: -1.12 -1.21 -0.23; Zn 57: 0.05 1.06 1.43; Zn 67: 0.48 0.23 -1.79; O 127: 0.19 -0.54 2.55; O 151: -1.79 -0.46 -1.89; O 108: 0.34 2.15 -1.54; O 119: 2.04 -0.97 -1.43; O 124: 1.72 1.90 0.90; O 92: -1.84 2.05 1.06; O 77: -0.06 -2.88 -0.68; O 88: -2.41 -1.65 1.06; Ga 28: 1.61 3.05 -0.51; In 21: -1.46 3.03 -0.94; Zn 52: 1.32 -2.61 -2.17; Zn 54: 3.24 -1.68 0.05; In 19: -1.48 -1.81 2.87; O 158: 0.38 -0.20 -3.71; Zn 46: 0.49 -3.61 0.96; O 114: 3.45 -0.51 1.63; Zn 36: -1.50 -1.88 -3.12; In 12: 2.10 -1.73 2.85", "about_this_form": ["This form came from a search for H on metal, which usually isn't the lowest at this charge: in r²SCAN a hydroxyl beside a metal–metal bond is often lower.", "The film doesn't go back once this defect is undone, so its changes include a lasting rearrangement."], "atoms": [{"line": "O 1s of atom 92", "is": "the most changed O within 4 Å", "neighbours_(and_how_many_O_each_metal_has)": "Ga at 1.91 Å (4 O), Zn at 2.10 Å (4 O), Zn at 2.17 Å (4 O), In at 2.26 Å (5 O)", "from_the_defect_Å": 2.95, "in_the_perfect_film": "Ga at 1.85 Å (4 O), Zn at 2.00 Å (4 O), In at 2.16 Å (5 O)", "moved_from_there_Å": 0.29, "initial-state_shift_in_r²SCAN_eV": 0.66, "of_which_the_change_from_the_perfect_film_eV": 0.7, "shift_with_the_hole_eV": {"r²SCAN": 0.42, "LAK": 0.46, "HSE06": 0.46}}, {"line": "Zn 2p of atom 62", "is": "the nearest metal to an H on metal", "neighbours": "O at 1.88, 1.93 and 2.03 Å; H at 1.66 Å; nearest metal Zn at 2.66 Å", "from_the_defect_Å": 1.66, "in_the_perfect_film": "O at 1.88, 1.99, 2.00 and 2.03 Å; nearest metal Zn at 2.76 Å", "moved_from_there_Å": 0.4, "initial-state_shift_in_r²SCAN_eV": 0.07, "of_which_the_change_from_the_perfect_film_eV": 0.17, "shift_with_the_hole_eV": {"r²SCAN": -0.32, "LAK": -0.39, "HSE06": -0.35}}], "other_atoms_within_4_Å": {"columns": "the atom (and its neighbours), its distance from the defect in Å, its initial-state shift in r²SCAN, and the change in that from the perfect film, in eV", "rows": ["Zn 57 (4 O and 1 H, was 4 O) 1.78 0.31 0.61", "Zn 67 (4 O and 1 H, was 4 O) 1.86 0.05 0.59", "O 127 (In3Zn) 2.61 -0.07 0.08", "O 151 (Zn4) 2.64 -0.57 -0.44", "O 108 (InGaZn) 2.66 -0.06 -0.01", "O 119 (Zn4) 2.67 -0.14 0.17", "O 124 (InGaZn) 2.72 -0.20 0.14", "O 77 (Zn4) 2.96 0.15 0.21", "O 88 (InZn2) 3.11 -0.46 -0.18", "Ga 28 (4 O) 3.48 -0.27 0.06", "In 21 (5 O) 3.50 -0.01 0.10", "Zn 52 (4 O, was 5 O) 3.64 0.01 0.10", "Zn 54 (4 O) 3.65 0.06 -0.12", "In 19 (5 O) 3.70 -0.12 0.12", "O 158 (Ga2Zn) 3.73 -0.33 -0.06", "Zn 46 (4 O) 3.77 0.37 0.06", "O 114 (In3Zn, was In2Zn2) 3.85 -0.02 0.16", "Zn 36 (4 O) 3.94 -0.57 -0.14", "In 12 (6 O) 3.94 -0.09 0.10"]}, "initial-state_shifts_in_r²SCAN_of_the_cell's_90_O": {"mean_change_from_the_perfect_film_of_the_10_within_4_Å_eV": 0.08, "greatest_eV": {"here": 0.72, "at_the_same_sites_in_the_perfect_film": 0.69}, "number_over_+0.8_eV": {"here": 0, "at_the_same_sites_in_the_perfect_film": 0}}, "rough_addition_to_the_shifts_beside_the_defect_if_it_were_alone,_with_no_background_or_free_carriers,_as_a_point_charge_in_the_film's_calculated_static_permittivity_eV": -0.18, "mean_seconds_for_one_hole_on_16_vCPUs,_with_the_last_two_starting_from_r²SCAN's_orbitals": {"the start in PBEsol": 207, "r²SCAN": 305, "LAK": 364, "HSE06": 2032}, "run_times": ["r²SCAN ground state, with core levels and field gradients, in VASP, 2 runs (162 to 163 atoms): 458 to 600 s each on 16 vCPUs (AMD EPYC, Intel Xeon).", "single points with a core hole in r²SCAN, then LAK, then HSE06, in VASP, 2 runs (163 atoms): 2,519 to 3,302 s each on 16 vCPUs (AMD EPYC, Intel Xeon).", "LAK ground state, with core levels and field gradients, in VASP (163 atoms): 562 s on 16 vCPUs (AMD EPYC).", "HSE06 ground state, with core levels and field gradients, in VASP (163 atoms): 2,672 s on 16 vCPUs (Intel Xeon)."]}